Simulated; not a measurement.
{"formula": "KGaSb", "space_group": "Pmmn", "property": "Bader charges", "method": {"name": "r²SCAN+rVV10, with Bader's analysis of the density", "program": "our DFT code", "known_error": "In our tests on over 100 crystals, our DFT code's and VASP's mean charges of an element differed by 0.01 e in the median, and by about 0.3 e at most, in perchlorates, where our DFT code's match a calculation with all the electrons."}, "notes": ["A Bader charge is not an oxidation state: in a salt it's usually smaller, and in an alloy it also counts how the atoms share the space.", "Our own script averages the atoms' charges, and gives any maximum of the density on a bond between two like atoms of a non-metal or metalloid to those atoms.", "Electrons between the atoms, as in an electride, count as an atom's unless the density has a maximum there.", "The values leave out spin–orbit coupling."], "structure": {"origin_choice": 2, "cell": {"a": 4.961, "b": 5.063, "c": 7.437}, "sites": [["K", "2a", 0.25, 0.25, 0.171], ["Ga", "2b", 0.25, 0.75, 0.5047], ["Sb", "2a", 0.25, 0.25, 0.6811]], "relaxed_in": "r²SCAN+rVV10", "starting_structure": "a calculated one from the Alexandria database"}, "values": {"mean_charges_e": {"K": 0.76, "Ga": 0.09, "Sb": -0.85}, "mean_basin_volumes_Å3": {"K": 24.0, "Ga": 22.3, "Sb": 47.1}}, "ground_state": {"method": "r²SCAN+rVV10", "program": "our DFT code", "energy_above_hull_meV_per_atom": 50, "magnetic_order": "none"}, "run_times": {"this_property": ["Our DFT code, r²SCAN+rVV10 single point with Bader charges (6 atoms, 480 k-points): 32 s on 4 vCPUs (Intel Xeon)."]}}